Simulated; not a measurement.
{"formula": "Ta2O5", "space_group": "C2/c", "property": "point defect", "of": {"defect": "interstitial Ru"}, "method": {"name": "HSE06 supercell at one k-point, with the atoms relaxed from where r²SCAN left them after a search in PBEsol, and corrected for its size, with r²SCAN's changes of energy in a larger supercell of 168 atoms", "program": "VASP 6.6.1, with our DFT code for the band gap and the permittivities, and pydefect 0.10.1 for the correction", "known_error": "Twelve levels of V to Ni in five semiconductors, none an oxide or halide, lay 0.2 eV too near the valence band on average and up to 0.75; those tests had no larger supercell, no relaxation in the hybrid and no 4d or 5d guest. This method failed a later check on impurities of many sorts, though it would have passed without the cases in Ge. It missed 11 of 52 measured levels, and we allowed at most a fifth. With each missed one put at a band edge, it was off by 17% of the gap on average, and a guess of mid-gap by 24%. That leaves out 54 more, which it hadn't settled or hadn't been run for. Of the 33 in hosts other than Ge it missed 2, and was off by 9%, against that guess's 24%."}, "notes": ["Charges from +4 to 0 were calculated, in a supercell of 70 atoms whose images lie 9.7 Å apart. There, at one mean-value k-point, away from Γ, VASP relaxed 32 defect structures with PBEsol, and then, with r²SCAN, the best at each charge that the defect held. A relaxation stops, often at its first step in the second functional, once it is predicted to gain under 4 meV more in the first or 8 meV in the second, and that gain is counted. One that runs out of steps may have up to 50 meV left. The size correction (after Kumagai and Oba) uses a static permittivity of 20 to 47 by axis.", "No charge more positive than +4 was calculated, though it may reach one, so a level may be missing. Each charge's spin was chosen at a k-point that splits degenerate levels, and in PBEsol unless another came close there, so a higher one may be the true one. Only its likeliest places were calculated, so a lower one may have been missed. Only the nearest neighbours are listed, so longer bonds may be left out.", "In such a compound of Ta, HSE06's gap may be too wide as well as too narrow, and the levels' depths err with it.", "The remaining notes are on the crystal's structure and ground state.", "In a wide-gap oxide of Ti, V, Nb, Ta, Mo or W, the gap in r²SCAN is typically 0 to 15% below the measured edge of absorption, by our tests."], "caution": "Some of these results are doubtful; see the notes after them.", "structure": {"cell": {"a": 12.82, "b": 4.867, "c": 5.534, "beta": 103.83}, "sites": [["Ta", "8f", 0.1403, 0.2463, 0.2653], ["O", "4e", 0, 0.1032, 0.25], ["O", "8f", 0.1103, 0.4452, 0.975], ["O", "8f", 0.2049, 0.0707, 0.6276]], "relaxed_in": "r²SCAN", "starting_structure": "a calculated one from the Open Quantum Materials Database"}, "values": {"host_band_gap_eV": 4.7, "stable_charges": [4, 3, 2, 0], "further_charges_may_be_stable": true, "transition_levels": [{"charges": "+4/+3", "above_valence_band_eV": 1.73, "below_conduction_band_eV": 2.97}, {"charges": "+3/+2", "above_valence_band_eV": 2.13, "below_conduction_band_eV": 2.57}, {"charges": "+2/0", "above_valence_band_eV": 4.08, "below_conduction_band_eV": 0.63}], "capture_of_a_carrier": {"charge_before": 3, "captures": "electron", "zero_phonon_line_eV": 2.57, "relaxation_energy_eV": 0.85, "mean_phonon_energy_meV": 68, "huang_rhys_factor": 12.5, "classical_barrier_to_nonradiative_capture_eV": 0.87, "emission_peak_if_radiative_eV": 1.72, "emission_width_at_300_K_eV": 0.61}}, "ground_state": {"method": "r²SCAN", "program": "our DFT code", "energy_above_hull_meV_per_atom": 0, "magnetic_order": "none"}, "notes_on_the_results": {"notes": ["VASP then relaxed the perfect cell and six of the defect's structures in HSE06, on the same lattice. The perfect cell's atoms moved by up to 0.04 Å, which gained 0.08 eV, and the defect's structures were given the same moves beforehand. The valence-band top is the perfect cell's highest level, moved by r²SCAN's step from its k-point to the true top. The gap of 4.70 eV is HSE06's by our DFT code on r²SCAN's structure, plus the 0.01 eV by which relaxing widened it at the cell's k-point. These values leave out spin–orbit coupling, which narrows the ground state's gap by 0.04 eV.", "With r²SCAN, VASP also relaxed the states that are stable or nearly so in a larger supercell, of 168 atoms whose images lie 12.8 Å apart, and corrected them likewise. That changed their energies by +0.27 eV at +4, +0.07 eV at +3, +0.06 eV at +2, 0.00 eV at +1 and +0.01 eV at 0. HSE06 wasn't run in that cell, and its energies at those charges are given the same changes. A still larger cell might move a level by up to as much again, either way.", "As the Fermi level rises through the gap, the defect's charge goes from +4 to +3, then +2, then 0. (+4/+3) lies 1.73 eV above the valence-band top and 2.97 eV below the conduction-band bottom. (+3/+2) lies 2.13 eV above the valence-band top and 2.57 eV below the conduction-band bottom. (+2/0) lies 4.08 eV above the valence-band top and 0.63 eV below the conduction-band bottom. It takes more than one electron at once, but there the charge +1 lies 0.03 eV higher, so near that a negative U isn't shown. No negative state was found to be stable in the gap.", "Counting from the valence-band top, the study from r²SCAN's energies, in HSE06's gap of 4.69 eV on r²SCAN's structure, has (+4/+3) at 1.85 eV; (+3/+2) at 2.15 eV; (+2/+1) at 3.91 eV; (+1/0) at 4.04 eV. That study's energy at a charge of +1 isn't plain r²SCAN's, whose self-interaction tends to spread a carrier. The trapped electron's energy is taken from its orbital, as calculated in the same structure without that carrier.", "At a charge of +2, it has 6 O at 2.05 to 2.09 Å. At a charge of +3, with one unpaired electron and 83% of the atoms' spin on one Ru, it has 6 O at 1.98 to 2.08 Å. At a charge of 0, it has 5 O at 2.00 to 2.30 Å. At a charge of +4, with two unpaired electrons and 79% of the atoms' spin on one Ru, it has 6 O at 1.91 to 2.02 Å.", "The defect's own relaxation in HSE06 gained 0.05 eV at +4, 0.03 eV at +3, 0.02 eV at +2, 0.04 eV at +1 and 0.04 eV at 0. With self-interaction taken out, the study in r²SCAN traps an electron 0.79 eV from the conduction-band bottom, at a charge of +1. Methods can differ by half an eV or more on such a carrier, even on one structure.", "At a charge of +3 the defect can capture an electron from the conduction-band bottom, which frees 2.57 eV. The atoms then move, by 3.1 amu^½ Å in mass-weighted distance, and give 0.85 eV to phonons, so the emission peaks at 1.72 eV. Of that relaxation, 0.30 eV is the correction for the cell's size, mostly for the ions' polarisation beyond it. The motion and its forces are only those within the cell. By the forces that set off that motion, the phonons' mean energy is 68 meV, and so the Huang–Rhys factor is 13. That makes the band 0.57 eV wide at half its height in the cold, and 0.61 eV at 300 K. The two states' parabolas cross 0.87 eV up, which is the classical barrier to capture without light. Any error in HSE06's gap passes into these energies. Stiff modes rule the phonons' mean energy, so the Huang–Rhys factor is a lower bound. This isn't the light of a transition within Ru's own d or f shells, which wasn't calculated. In our one test, HSE06 put the emission of C in GaN 0.6 eV too low.", "Where Ru has a partly filled d or f shell, its levels are less sure, since its starting structures and spins come from semilocal functionals, and a hybrid too can misplace such a shell. No run was made at a negative charge, since the search stops where PBEsol shows no level of the defect's own for more electrons, so such a state isn't ruled out.", "The functionals r²SCAN, HSE06 and DD-RSH-CAM agree that this defect can turn positive (a donor level), but not on its charges: in r²SCAN and DD-RSH-CAM it is stable at a charge of +4, +3, +2, +1 and 0; in HSE06 at +4, +3, +2 and 0. A level counts here however deep it is, and needn't dope the crystal. Further charges may be stable in each. Of the levels that can be compared, (+3/+2) differs most: r²SCAN, HSE06 and DD-RSH-CAM put it 46%, 45% and 51% of the way up their gaps, and differ by 6% of the gap. These results aren't independent: each hybrid starts from r²SCAN's structures and spins and tries no other charge, and r²SCAN takes HSE06's band edges.", "Across a series of dopants between the atoms in this crystal, r²SCAN, HSE06 and DD-RSH-CAM mostly agree on the trend of the levels that all three give as values. Among 7 dopants, 13 pairs of those levels have the same charges and lie at least 5% of the gap apart in some functional, and all three put 11 of these pairs in the same order. That leaves out any level that one of them doesn't settle, on which they may agree less. On whether a dopant can turn positive, negative, both or neither anywhere in the gap, they agree for 6 of the 6 whose stable charges all three give."]}, "run_times": {"this_property": ["Our DFT code, r²SCAN single point (14 atoms, 60 k-points): 4 s on 4 vCPUs (AMD EPYC).", "Our DFT code, HSE06 single point with band energies (14 atoms, 36 k-points, bands at 7 k-points): 61 s on 16 vCPUs (AMD EPYC).", "Our DFT code, r²SCAN single point with band energies (14 atoms, 120 k-points, bands at 4 k-points): 8 s on 4 vCPUs (AMD EPYC).", "Our DFT code, r²SCAN DFPT Γ-point phonons, permittivity and Born charges with their ground state (14 atoms, 60 k-points, further k-points of its own for the field's response): 23 s on 16 vCPUs (AMD EPYC).", "pydefect, finite-size charge corrections, 45 runs: 2 to 8 s each on 4 vCPUs, summing to 1.9 min.", "Its runs, timed or not, include those on the perfect crystal, and the semilocal search for the defect's structures."]}}